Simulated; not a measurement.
{"formula": "WSiO5", "space_group": "C2/c", "property": "lattice thermal conductivity", "of": {"temperature_K": 300}, "method": {"name": "harmonic phonons by finite displacements in r²SCAN", "program": "Our DFT code for the forces and phonopy 4.13 for the interpolation, with our own scripts for the force constants and sums", "known_error": "In our tests of r²SCAN, 11 of 136 crystals with a measured structure had an imaginary mode, and in 7 crystals whose lowest mode was at 20i to 73i cm⁻¹, VASP's lay within 9 cm⁻¹ of it."}, "notes": ["The values leave out spin–orbit coupling.", "The remaining notes are on the crystal's structure and ground state.", "The gap in r²SCAN is typically 20 to 30% too narrow, by our tests."], "caution": "Some of these results are doubtful; see the notes after them.", "structure": {"cell": {"a": 7.431, "b": 7.417, "c": 7.341, "beta": 119.5}, "sites": [["W", "4a", 0, 0, 0], ["Si", "4e", 0, 0.3775, 0.25], ["O", "4e", 0, 0.9345, 0.25], ["O", "8f", -0.001, 0.2457, 0.072], ["O", "8f", 0.2054, 0.5005, 0.3517]], "relaxed_in": "r²SCAN", "starting_structure": "a calculated one from the Alexandria database"}, "values": {"conductivity_W_per_m_K": null}, "ground_state": {"method": "r²SCAN", "program": "our DFT code", "energy_above_hull_meV_per_atom": 62, "magnetic_order": "none"}, "notes_on_the_results": {"notes": ["No conductivity was calculated, since the Boltzmann equation needs every phonon to be real.", "There are imaginary modes at 3 of the 6 wavevectors that were calculated. The lowest calculated mode is 205i cm⁻¹ at Γ. It has 51% of its kinetic energy on O and 40% on W, and moves the atoms mostly along c. O moves furthest. So the crystal would distort at 0 K, unless zero-point motion prevents it. Heat can make such a structure stable, which harmonic phonons can't show."]}, "run_times": {"this_property": ["Our DFT code, r²SCAN single point (14 atoms, 128 k-points): 17 s on 4 vCPUs (AMD EPYC).", "Our DFT code, r²SCAN single point, 106 runs: from 6 s (14 atoms, 128 k-points) to 17 s (28 atoms, 64 k-points) on 16 vCPUs (AMD EPYC), summing to 22 min.", "Our DFT code, r²SCAN DFPT permittivity and Born charges with their ground state (14 atoms, 100 k-points, further k-points of its own for the field's response): 27 s on 16 vCPUs (AMD EPYC).", "phonopy, phonon spectrum and thermal properties from given force constants (14 atoms): 6 s on 4 vCPUs (AMD EPYC).", "phonopy, phonon density of states from given force constants (14 atoms): 5 s on 4 vCPUs (Intel Xeon).", "Together these used 6.1 vCPU-hours."]}}